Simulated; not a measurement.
{"formula": "TiNiRuZn", "space_group": "Pmmm", "property": "optical response and colour of a metal", "method": {"name": "r²SCAN", "program": "dft", "known_error": "In our tests on 21 metals, its reflectance near 633 nm missed the measured one by 4 percentage points in the median, but by 19 to 28 in copper, TiN and AuAl₂, and in an earlier test by 38 in VN."}, "notes": ["The spectrum is that of independent particles, without local fields or spin–orbit coupling. The free electrons' damping isn't calculated, but taken as 0.1 eV. The transitions between bands are smeared by 0.1 eV, and their lifetimes, which would smooth peaks and dips, are left out.", "A reflectance is a flat surface's at normal incidence, and the colour is that of its mirror reflection in daylight. They and ε are means over polarisations. The film is free-standing and has that mean ε, and the sunlight is AM1.5G. The sphere is far smaller than the wavelength, and a value for a range is a mean over photon energy.", "The lowest plasmon is taken as the first energy at which ε₁ rises through zero with an ε₂ under 2, or under 5 if that zero is sharp. The strongest peak of energy loss can lie far higher. Over 8 eV ε₁ often grazes zero, so the plasmon can be many eV wide, and another zero could have counted. Its energy hasn't been tested against measurement."], "structure": {"cell": {"a": 3.205, "b": 3.924, "c": 4.135}, "sites": [["Ti", "1a", 0, 0, 0], ["Ni", "1d", 0.5, 0, 0.5], ["Ru", "1f", 0.5, 0.5, 0], ["Zn", "1g", 0, 0.5, 0.5]], "relaxed_in": "r²SCAN", "starting_structure": "a calculated one from the Alexandria database"}, "values": {"unscreened_plasma_energy_of_free_electrons_eV": 2.82, "least_unscreened_plasma_energy_over_polarisations_eV": 2.45, "polarisation_of_plasmon_and_onset": "along a", "lowest_plasmon_eV": 14.82, "interband_onset_eV": null, "reflectance_percent": {"450 nm": 57, "550 nm": 61, "633 nm": 60, "650 nm": 60}, "permittivity_at_633_nm": {"ε1": 8.7, "ε2": 37}, "interband_ε2": {"0.5 eV": 38, "0.75 eV": 30, "1 eV": 37, "1.25 eV": 34, "1.5 eV": 34, "2 eV": 37, "3 eV": 23, "5 eV": 8.4}, "colour_CIELAB": {"L*": 82, "a*": -1, "b*": 3, "C*": 3}, "sunlight_absorbed_by_an_opaque_piece_percent": 41, "daylight_through_a_10_nm_film_percent": 13, "width_of_hyperbolic_range_eV": 0.0, "absorption_of_a_small_sphere_in_water_um2_per_um3": {"400 to 700 nm": 9.4, "700 to 1350 nm": 3.0}, "mean_interband_ε2_from_800_to_2500_nm": 34}, "ground_state": {"method": "r²SCAN", "program": "dft", "energy_above_hull_meV_per_atom": 78, "magnetic_order": "none"}, "notes_on_the_results": {"notes": ["The free electrons' plasma energy is 2.82 eV (3.4 along a, 2.5 along b and 2.5 along c). The plasmon is given for light polarised along a, where the crystal conducts best. That polarisation's ε₁ first rises through zero at 0.73 eV, but with an ε₂ of 26 that is too damped to count as a plasmon. The lowest zero that is sharp, or has little loss, is the plasmon at 14.82 eV.", "Up to 8 eV, the mean ε₂ of the transitions between bands has a local peak of 38 at 1.8 eV. For light polarised along a, the ε₂ of the transitions between bands is already over 1 at 0.3 eV, the lowest energy that is looked at, so no onset is given. A clear window, in which it stays under 1 just above the plasmon, is looked for only where the plasmon lies under 5 eV.", "At 633 nm, by axis, ε is 12 + 25i along a, 14 + 54i along b and −0.30 + 33i along c. Depending on the polarisation, it reflects 53% along a, 65% along b and 61% along c, a contrast of 12 points.", "The absorption of a small sphere of it in water has no strong, clear peak between 0.5 and 5 eV, but rises to 61 μm² per μm³ by 5 eV. The sphere's plasmon needs ε₁ near −3.5 and a small ε₂.", "From 1.95 eV to 3.38 eV, ε₁ is negative for one polarisation and positive for another, and that is the widest of several such stretches. But to count as hyperbolic it has to be larger in size than ε₂ in both, and no such range is 0.05 eV wide. Within that stretch it comes nearest at 2.32 eV, where ε is 13 + 28i along a, −12 + 32i along b and −3.5 + 24i along c."]}, "run_times": {"this_property": ["r²SCAN single point with independent-particle optics (4 atoms, 1,120 k-points, 560-point k-mesh for the optics, 63 bands, k·p interpolation between the k-points): 62 s on 4 vCPUs (Intel Xeon)."]}}